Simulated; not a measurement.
{"material": "amorphous TeO₂", "defect": "interstitial Cu", "method": "These results are calculated by density functional theory, in the hybrid HSE06 unless a key names another functional. The film is modelled by 6 periodic cells, with no surface, which were chosen from 8 for a low energy and a wide gap. First the learned potential PET-MAD-S 1.6 quenched them from the melt at about 50 K/ps, with springs to keep hot anions from pairing. r²SCAN then aged each by keeping whichever of over 100 local disturbances lowered it, and r²SCAN+rVV10 relaxed it to zero stress. Plain r²SCAN then relaxed its atoms once more. Each site is a random hollow of a cell. The film only relaxes about the defect, and isn't melted or annealed with it, so an impurity that was there during growth may be bonded otherwise. The search can move the defect by a bond or more, and to another place at each charge. Our plane-wave PAW DFT code relaxed each charge at fixed volume and spin, first in r²SCAN (500 eV) from distorted starts and from the neighbouring charges' structures, and then in HSE06 (450 eV) from the best of those, at Γ. Spin–orbit coupling and zero-point motion are left out. Charged cells have Kumagai and Oba's correction, and vertical levels that of Gake et al., both in our own code, with the film's dielectric constants from perturbation theory in r²SCAN, at Γ in one to three of its cells.", "known_error": "In our tests, mostly on vacancies, H and main-group guests in oxides and nitrides, a site's thermodynamic level in HSE06 moved by 0.05 eV in VASP at the same structures (root mean square), by 0.2 in a cell four times as large, and by 0.2 with 60% more starts, which moved a mean of six sites by 0.1. Most hardly moved, and a few by 1 eV or more. Those starts moved HSE06's vertical levels by 0.4 eV, and formation energies in both HSE06 and r²SCAN by 0.2, apart from two sites in Si₃N₄. Where we compared them, HSE06's gaps of such cells lay from about 1.5 eV under measured ones (SiO₂ and AlN) to about 1 over (Nb₂O₅), so whether a level near an edge is in a real film's gap isn't settled.", "check_against_measurements": "In HSE06, eleven vertical levels in amorphous oxides were 0.9 eV from measured absorption, photoemission and detrapping energies (root mean square), which misses our bar of 0.6, though an absorption also has the attraction that these leave out. The error in a change was 1.2 eV, against 2.1 for predicting none. HSE06's thermodynamic levels in two silicate glasses failed against redox potentials in melts: under 80% of pairs were in order, and changes were worse than predicting none. A melt compensates each charge and these cells don't, and the errors follow the defect's charge, by about 1 eV for each unit.", "definitions": "A level is the Fermi level at which two relaxed charges are equal in energy, whatever barrier lies between them. A vertical level keeps the atoms of its first charge, and has no attraction between electron and hole. Each method's edges are its own highest filled and lowest empty levels of the same cell with nothing added. They can be tail states, and they and the film's own traps can lie on the miscoordinated atoms that a fast quench leaves. U is the level at which a charge gains an electron less that at which it loses one. It is given only at sites where every carrier is on or beside the defect, and the spin on the Cu changes in both steps with no bond between anions made or broken, so its mean needn't be the difference of the mean levels. A carrier counts as spread if under about half of it lies in a sphere of 15 atoms' volume. So small a cell can't hold a shallow, hydrogen-like state. A state with no unpaired electron is spin-restricted. Each method has its own state of each charge, which is the lowest that it found, except that one with a spread carrier has to be 0.7 eV lower to count, and one with a carrier trapped elsewhere 0.5 eV. Charges that weren't tried can be lower, as the film itself can trap further carriers. A bond is any contact within 0.45 Å of the covalent radii's sum that no third atom bridges at over 80°. Formation energies have the Fermi level at the method's own valence edge, and exchange atoms with fcc Cu. They leave out what the glass itself gained, where undoing the defect shows a gain. If the Cu held all the change, its formal valence would be the charge. An atom's spin or share is that in its Voronoi cell.", "charges_tried": ["+3", "+2", "+1", "0", "−1"], "site": "2 of 6", "place_angstrom": [1.97, 4.3, 0.43], "the_host_cells_atoms_by_number_of_bonds_in_r2scan": {"O": {"1": 3, "2": 61, "3": 4}, "Te": {"3": 4, "4": 23, "5": 7}}, "structure_before_relaxing_made_from_the_r2scan_host": {"lattice_angstrom": [[11.875, -0.274, -0.096], [-0.276, 11.321, -0.369], [-0.094, -0.368, 12.148]], "positions_angstrom": {"O1": [9.17, 8.44, 3.34], "O2": [10.8, 4.76, 4.4], "O3": [7.98, 9.29, 10.76], "O4": [1.72, 1.35, 4.71], "O5": [10.44, 8.82, 9.7], "O6": [8.08, 7.05, 5.63], "O7": [1.74, 7.91, 6.35], "O8": [5.51, 1.97, 8.51], "O9": [10.52, 5.66, -0.03], "O10": [5.07, 6.72, 0.19], "O11": [6.28, 2.93, 11.0], "O12": [9.37, 10.06, 1.0], "O13": [4.17, 10.46, 2.33], "O14": [7.7, 7.61, 0.22], "O15": [1.58, 10.62, 2.7], "O16": [9.9, 0.14, 11.17], "O17": [0.99, 3.22, 6.39], "O18": [2.23, 3.52, 2.5], "O19": [8.88, -0.44, 8.78], "O20": [7.36, 4.9, 0.74], "O21": [0.76, 5.77, 2.8], "O22": [0.25, 9.66, 0.37], "O23": [8.53, 2.53, 0.25], "O24": [11.3, 3.49, 1.81], "O25": [9.16, 2.51, 4.29], "O26": [6.37, 0.88, 1.3], "O27": [0.35, 1.1, 0.58], "O28": [8.55, 2.21, 9.59], "O29": [0.3, 5.45, 7.47], "O30": [3.61, 11.14, 4.86], "O31": [8.28, 4.85, 3.25], "O32": [1.96, 0.86, 10.49], "O33": [6.3, 7.31, 8.41], "O34": [2.4, 10.84, -0.3], "O35": [9.06, -0.07, 3.71], "O36": [6.24, 4.85, 7.01], "O37": [5.52, 9.55, 0.29], "O38": [9.56, 2.47, 6.93], "O39": [11.2, 7.95, 7.11], "O40": [9.17, 9.71, 5.78], "O41": [3.91, 3.78, 5.82], "O42": [6.52, 9.47, 6.56], "O43": [0.54, 4.77, 10.27], "O44": [11.07, 10.39, 7.67], "O45": [6.29, 0.84, 3.87], "O46": [3.74, 2.68, 10.6], "O47": [1.04, 10.4, 5.82], "O48": [3.45, 1.93, 0.84], "O49": [1.85, 7.15, 0.04], "O50": [6.03, 10.06, 9.38], "O51": [10.93, 2.6, 11.46], "O52": [3.94, 6.44, 6.24], "O53": [4.9, 3.08, 2.72], "O54": [6.54, 3.3, 4.79], "O55": [8.67, 6.76, 9.83], "O56": [5.05, 7.75, 4.2], "O57": [4.21, 10.77, 7.48], "O58": [4.13, 5.55, 2.65], "O59": [2.5, 7.72, 3.89], "O60": [6.91, 4.81, 9.49], "O61": [3.84, 7.98, 10.49], "O62": [1.45, 7.14, 9.38], "O63": [10.05, 4.32, 8.85], "O64": [6.67, 6.88, 2.59], "O65": [2.94, 1.52, 7.27], "O66": [0.37, 8.28, 2.51], "O67": [1.61, 5.4, 5.06], "O68": [11.09, 0.78, 5.24], "Te69": [2.08, 4.7, 6.76], "Te70": [0.09, 4.82, 0.13], "Te71": [6.03, 10.66, 1.96], "Te72": [0.67, 7.16, 4.13], "Te73": [8.23, 6.32, 1.64], "Te74": [4.78, 7.26, 2.29], "Te75": [3.58, 8.12, 5.48], "Te76": [1.05, 1.15, 6.46], "Te77": [11.56, 5.77, 9.03], "Te78": [0.85, 9.36, 7.4], "Te79": [3.68, 0.81, 11.28], "Te80": [3.72, 3.85, 1.44], "Te81": [10.1, 9.98, 2.67], "Te82": [9.26, 0.92, 5.47], "Te83": [10.19, 2.45, 8.7], "Te84": [7.76, 8.7, 4.92], "Te85": [10.34, 1.6, 0.57], "Te86": [5.13, 3.48, 9.51], "Te87": [4.66, 0.97, 6.77], "Te88": [5.34, 4.9, 5.34], "Te89": [9.64, 9.16, 7.8], "Te90": [7.59, 5.99, 8.17], "Te91": [9.02, 4.38, 4.88], "Te92": [9.47, 8.36, -1.06], "Te93": [6.72, 2.46, 2.99], "Te94": [8.04, -0.22, 10.44], "Te95": [0.83, -0.55, 11.47], "Te96": [0.47, 3.98, 3.51], "Te97": [8.08, 3.63, 11.23], "Te98": [1.73, 9.13, 1.4], "Te99": [5.32, 9.12, 7.94], "Te100": [5.81, 7.73, 11.31], "Te101": [2.72, 6.45, 10.64], "Te102": [3.21, 0.54, 3.6], "Cu103": [1.97, 4.3, 0.43]}}, "gap_in_hse06_ev": 3.9, "gap_in_r2scan_ev": 3.06, "levels": [{"charges": "+3/+2", "above_valence_edge_in_hse06_ev": 0.47, "below_conduction_edge_in_hse06_ev": 3.43, "above_valence_edge_in_r2scan_ev": 0.04, "notes_on_hse06": ["Here a carrier lies mainly on the film's atoms beyond the defect's first neighbours at charge +3, in a trap that the film has anyway or that the defect made."]}, {"charges": "+2/+1", "above_valence_edge_in_hse06_ev": 1.53, "below_conduction_edge_in_hse06_ev": 2.37, "above_valence_edge_in_r2scan_ev": 0.98}, {"charges": "+1/0", "above_valence_edge_in_hse06_ev": 3.31, "below_conduction_edge_in_hse06_ev": 0.59, "above_valence_edge_in_r2scan_ev": 2.77}, {"charges": "0/−1", "above_valence_edge_in_hse06_ev": 1.79, "below_conduction_edge_in_hse06_ev": 2.1, "above_valence_edge_in_r2scan_ev": 1.38}, {"charges": "+1/−1", "above_valence_edge_in_hse06_ev": 2.55, "below_conduction_edge_in_hse06_ev": 1.34, "above_valence_edge_in_r2scan_ev": 2.08}], "vertical_levels": [{"from_charge": "+2", "to_charge": "+1", "above_valence_edge_in_hse06_ev": 2.74, "below_conduction_edge_in_hse06_ev": 1.15}, {"from_charge": "+1", "to_charge": "+2", "above_valence_edge_in_hse06_ev": 0.06, "below_conduction_edge_in_hse06_ev": 3.83}, {"from_charge": "0", "to_charge": "+1", "above_valence_edge_in_hse06_ev": 0.34, "below_conduction_edge_in_hse06_ev": 3.56}, {"from_charge": "0", "to_charge": "−1", "above_valence_edge_in_hse06_ev": 2.75, "below_conduction_edge_in_hse06_ev": 1.15}], "u_by_charge_in_hse06_ev": {"+1": 1.78, "0": -1.51}, "states_in_hse06": [{"charge": "+3", "unpaired_electrons": 0, "carriers": "some trapped elsewhere in the film", "lowest_of_the_charges_tried_at_fermi_levels": "below 0.47 eV", "formation_energy_in_r2scan_ev": -2.15, "correction_included_in_hse06_ev": 0.76, "bonds_of_the_added_Cu": "O at 1.91, O at 1.93 Å", "trapped_pairs": [{"what": "two holes, on a Te that five or six short bonds show to be hexavalent", "mainly_on": [{"atom": "Te89", "from_the_added_atom_angstrom": 5.9, "bonds": "O at 1.80, O at 1.82, O at 1.87, O at 1.94, O at 1.97 Å"}]}], "other_minima": [{"uncorrected_energy_over_this_in_hse06_ev": -0.29, "unpaired_electrons": 2}, {"uncorrected_energy_over_this_in_hse06_ev": -0.22, "unpaired_electrons": 2}, {"uncorrected_energy_over_this_in_hse06_ev": 0.6, "unpaired_electrons": 0, "carriers": "on or beside the defect"}, {"uncorrected_energy_over_this_in_hse06_ev": 0.71, "unpaired_electrons": 0, "carriers": "on or beside the defect"}], "unpaired_electrons_tried_in_either_method": [0, 2], "starts": {"HSE06": 5, "r²SCAN": 32}, "largest_force_ev_per_angstrom": 0.024, "relaxed_positions_of_atoms_that_moved_over_0.15_angstrom": {"O1": [9.18, 8.72, 3.25], "O2": [10.8, 4.92, 4.25], "O4": [1.89, 1.51, 4.94], "O5": [9.28, 8.14, 8.74], "O6": [8.76, 6.91, 5.24], "O7": [1.9, 8.0, 6.38], "O9": [10.37, 5.67, 0.04], "O10": [5.07, 6.82, 0.03], "O12": [9.37, 10.62, 1.05], "O14": [8.15, 7.72, 0.39], "O17": [1.55, 3.21, 7.38], "O19": [8.82, -0.59, 8.63], "O21": [0.9, 5.77, 2.87], "O22": [0.14, 9.7, 0.58], "O23": [8.43, 2.42, 0.1], "O25": [9.22, 2.66, 4.43], "O28": [8.64, 2.09, 9.52], "O31": [8.12, 4.83, 3.37], "O32": [1.86, 0.64, 10.47], "O33": [5.83, 7.0, 8.62], "O34": [2.29, 10.75, -0.25], "O35": [9.07, 0.1, 3.92], "O36": [6.52, 5.25, 6.44], "O37": [5.38, 9.69, 0.2], "O38": [9.88, 2.6, 6.98], "O39": [11.33, 8.22, 7.14], "O40": [9.31, 9.61, 5.88], "O41": [3.95, 3.89, 6.31], "O42": [7.05, 8.51, 6.83], "O43": [0.53, 4.99, 10.33], "O44": [11.21, 10.63, 8.03], "O45": [6.16, 0.77, 3.83], "O46": [3.64, 2.45, 10.42], "O47": [0.87, 10.42, 5.84], "O49": [1.86, 7.33, 0.03], "O50": [6.07, 9.8, 9.32], "O52": [4.05, 6.49, 6.11], "O54": [6.27, 3.15, 4.82], "O55": [8.05, 6.44, 10.14], "O56": [5.18, 7.72, 4.05], "O57": [5.46, 10.76, 6.82], "O58": [4.19, 5.56, 2.41], "O60": [6.89, 4.4, 8.97], "O61": [3.78, 8.1, 10.38], "O62": [1.31, 7.38, 9.4], "O64": [6.76, 6.91, 2.39], "O65": [3.06, 0.68, 7.54], "O66": [0.33, 8.3, 2.71], "O67": [1.62, 5.21, 5.22], "Te69": [2.21, 4.93, 6.99], "Te73": [8.39, 6.19, 1.7], "Te74": [4.89, 7.23, 2.08], "Te75": [3.78, 8.13, 5.28], "Te78": [1.15, 9.36, 7.4], "Te79": [3.57, 0.64, 11.32], "Te81": [10.09, 10.31, 2.69], "Te82": [9.35, 1.16, 5.59], "Te83": [10.32, 2.52, 8.8], "Te84": [7.98, 8.5, 4.85], "Te86": [5.12, 3.4, 9.38], "Te88": [5.19, 4.81, 5.21], "Te89": [9.88, 9.45, 7.65], "Te90": [7.36, 6.02, 8.14], "Te91": [9.08, 4.6, 4.94], "Te92": [9.19, 8.08, -1.15], "Te95": [0.72, -0.69, 11.56], "Te98": [1.64, 9.16, 1.56], "Te99": [5.5, 8.98, 7.77], "Te100": [5.58, 7.93, 11.13], "Te101": [2.56, 6.58, 10.58], "Cu103": [2.42, 2.95, -3.14]}}, {"charge": "+2", "unpaired_electrons": 1, "carriers": "on or beside the defect", "lowest_of_the_charges_tried_at_fermi_levels": "above 0.47 eV and below 1.53 eV", "formation_energy_in_r2scan_ev": -2.12, "correction_included_in_hse06_ev": 0.56, "bonds_of_the_added_Cu": "O at 1.89, O at 1.92, O at 1.96, O at 2.08 Å", "atoms_with_most_spin": [{"atom": "Cu103", "spin": 0.76}], "other_minima": [{"uncorrected_energy_over_this_in_hse06_ev": 0.94, "unpaired_electrons": 1, "carriers": "some trapped elsewhere in the film"}], "unpaired_electrons_tried_in_either_method": [1], "starts": {"HSE06": 2, "r²SCAN": 25}, "largest_force_ev_per_angstrom": 0.033, "relaxed_positions_of_atoms_that_moved_over_0.15_angstrom": {"O1": [9.0, 8.53, 3.08], "O2": [10.77, 4.86, 4.28], "O3": [7.92, 9.38, 10.96], "O4": [1.75, 1.47, 4.83], "O6": [9.07, 6.82, 5.35], "O7": [1.84, 8.03, 6.33], "O9": [10.36, 5.6, 0.12], "O10": [5.0, 6.6, 0.05], "O12": [9.55, 10.29, 0.97], "O14": [7.81, 7.51, 0.18], "O17": [1.79, 3.22, 7.61], "O21": [0.92, 5.71, 2.96], "O25": [8.87, 2.54, 4.44], "O26": [6.08, 0.69, 0.81], "O27": [0.39, 1.07, 0.41], "O31": [8.01, 4.94, 3.59], "O32": [2.15, 0.73, 10.36], "O33": [5.89, 7.08, 8.68], "O36": [6.57, 5.33, 6.51], "O37": [5.37, 9.25, 0.49], "O38": [9.79, 2.32, 6.96], "O39": [11.38, 7.95, 7.31], "O40": [9.31, 9.57, 5.57], "O41": [3.98, 4.04, 6.36], "O42": [7.06, 8.6, 6.91], "O43": [0.45, 4.89, 10.41], "O45": [6.27, 0.96, 3.61], "O46": [3.74, 2.62, 10.39], "O47": [0.81, 10.36, 5.72], "O48": [3.33, 2.02, 0.76], "O50": [6.03, 9.9, 9.38], "O52": [4.12, 6.66, 6.18], "O53": [4.93, 3.11, 2.55], "O54": [6.17, 3.23, 4.91], "O55": [8.53, 6.94, 9.81], "O56": [5.06, 7.88, 4.01], "O57": [5.44, 10.85, 6.83], "O60": [7.02, 4.64, 9.19], "O62": [1.33, 7.22, 9.5], "O64": [6.57, 6.84, 2.41], "O65": [3.07, 0.7, 7.62], "O66": [0.34, 8.24, 2.69], "O67": [1.63, 5.26, 5.35], "Te69": [2.25, 4.98, 7.14], "Te71": [5.99, 10.79, 1.76], "Te72": [0.72, 7.04, 4.33], "Te74": [4.72, 7.25, 2.14], "Te75": [3.7, 8.26, 5.33], "Te76": [0.78, 0.94, 6.29], "Te79": [3.81, 0.75, 11.39], "Te84": [8.1, 8.37, 4.87], "Te88": [5.19, 5.01, 5.3], "Te89": [9.75, 9.17, 7.92], "Te90": [7.45, 6.17, 8.19], "Te91": [9.07, 4.78, 5.09], "Te92": [9.35, 8.4, -0.98], "Te93": [6.76, 2.73, 3.19], "Te95": [0.95, -0.7, 11.5], "Te98": [1.7, 9.05, 1.61], "Te99": [5.51, 9.04, 7.83], "Te100": [5.62, 7.72, 11.24], "Cu103": [2.48, 2.36, -3.22]}}, {"charge": "+1", "unpaired_electrons": 0, "carriers": "on or beside the defect", "lowest_of_the_charges_tried_at_fermi_levels": "above 1.53 eV and below 2.55 eV", "formation_energy_in_r2scan_ev": -1.14, "correction_included_in_hse06_ev": 0.21, "bonds_of_the_added_Cu": "O at 1.93, O at 1.96, O at 2.34, O at 2.41 Å", "other_minima": [{"uncorrected_energy_over_this_in_hse06_ev": 0.11, "unpaired_electrons": 0}], "unpaired_electrons_tried_in_either_method": [0, 2], "starts": {"HSE06": 3, "r²SCAN": 23}, "largest_force_ev_per_angstrom": 0.038, "relaxed_positions_of_atoms_that_moved_over_0.15_angstrom": {"O1": [9.15, 8.56, 3.16], "O4": [1.85, 1.43, 4.89], "O6": [8.62, 6.81, 5.27], "O8": [5.62, 1.97, 8.36], "O12": [9.46, 10.3, 0.98], "O17": [1.59, 3.14, 7.26], "O33": [5.87, 7.09, 8.69], "O36": [6.29, 4.99, 6.84], "O38": [9.76, 2.47, 6.96], "O39": [11.32, 7.87, 7.23], "O40": [9.34, 9.56, 5.72], "O41": [3.86, 3.91, 6.01], "O42": [6.99, 8.54, 6.86], "O43": [0.51, 4.86, 10.39], "O46": [3.72, 2.58, 10.35], "O52": [4.06, 6.56, 6.16], "O54": [6.37, 3.28, 4.79], "O55": [8.5, 6.87, 9.81], "O56": [5.05, 7.85, 4.07], "O57": [5.45, 10.79, 6.77], "O60": [7.0, 4.66, 9.29], "O65": [3.09, 0.7, 7.51], "O67": [1.55, 5.29, 5.21], "Te69": [2.2, 4.89, 6.96], "Te76": [1.04, 0.93, 6.47], "Te84": [8.02, 8.5, 4.86], "Te86": [5.22, 3.46, 9.36], "Te87": [4.71, 0.94, 6.61], "Te90": [7.39, 6.13, 8.18], "Te91": [9.02, 4.55, 4.89], "Te99": [5.48, 9.03, 7.83], "Cu103": [2.5, 2.91, -3.24]}}, {"charge": "0", "unpaired_electrons": 1, "carriers": "on or beside the defect", "formation_energy_in_r2scan_ev": 1.63, "bonds_of_the_added_Cu": "O at 1.89, O at 1.91, O at 2.09 Å", "atoms_with_most_spin": [{"atom": "Cu103", "spin": 0.4}, {"atom": "Te86", "spin": 0.32, "from_the_added_atom_angstrom": 2.7, "bonds": "O at 1.88, O at 2.13, O at 2.20 Å"}], "other_minima": [{"uncorrected_energy_over_this_in_hse06_ev": -0.31, "unpaired_electrons": 1, "carriers": "some trapped elsewhere in the film"}], "unpaired_electrons_tried_in_either_method": [1], "starts": {"HSE06": 2, "r²SCAN": 30}, "largest_force_ev_per_angstrom": 0.017, "relaxed_positions_of_atoms_that_moved_over_0.15_angstrom": {"O1": [9.36, 8.41, 3.48], "O2": [10.84, 4.6, 4.92], "O4": [1.55, 1.3, 4.51], "O5": [10.63, 8.95, 9.74], "O7": [1.77, 8.07, 6.1], "O8": [4.99, 1.73, 8.63], "O9": [10.07, 5.48, 0.21], "O10": [5.19, 6.5, 0.08], "O11": [6.07, 2.86, 11.04], "O12": [9.35, 9.83, 1.03], "O14": [7.84, 7.3, -0.02], "O17": [1.44, 3.5, 5.85], "O18": [2.14, 3.82, 2.47], "O19": [9.08, -0.41, 8.82], "O20": [7.35, 4.75, 0.91], "O21": [0.13, 5.78, 2.77], "O22": [0.46, 9.85, 0.06], "O23": [8.37, 2.37, 0.32], "O24": [10.94, 3.28, 1.86], "O26": [5.69, 0.37, 0.39], "O27": [0.37, 1.2, 0.73], "O28": [8.42, 2.04, 9.63], "O29": [0.34, 4.78, 7.7], "O30": [3.55, 11.23, 4.7], "O31": [8.44, 4.91, 3.44], "O32": [2.1, 1.42, 10.85], "O33": [7.02, 7.89, 8.28], "O34": [2.59, 11.07, -0.48], "O36": [6.03, 5.35, 7.24], "O37": [5.76, 9.01, 0.69], "O38": [9.55, 2.28, 7.02], "O41": [3.98, 4.19, 5.91], "O42": [6.27, 9.49, 6.28], "O43": [0.64, 4.47, 10.41], "O44": [11.22, 10.4, 7.62], "O45": [6.18, 1.07, 3.5], "O46": [2.89, 3.94, 8.42], "O48": [3.72, 2.12, 0.96], "O49": [1.81, 7.29, -0.07], "O50": [6.15, 10.34, 9.09], "O51": [10.76, 2.57, 11.58], "O52": [4.13, 6.89, 6.02], "O53": [4.79, 3.29, 3.0], "O54": [6.6, 3.44, 4.99], "O55": [9.03, 6.82, 9.7], "O56": [5.03, 8.1, 3.86], "O57": [4.01, 10.55, 7.34], "O58": [4.16, 5.71, 2.76], "O59": [2.43, 7.87, 3.62], "O60": [6.47, 5.74, 9.9], "O61": [3.96, 7.73, 10.39], "O62": [1.6, 6.77, 9.25], "O63": [10.02, 4.12, 9.02], "O64": [6.62, 6.88, 2.44], "O65": [2.76, 1.35, 7.14], "O66": [0.38, 8.25, 2.13], "O67": [1.47, 5.69, 4.72], "O68": [10.96, 0.65, 5.18], "Te69": [2.23, 4.89, 6.86], "Te70": [-0.3, 4.73, 0.59], "Te71": [5.91, 10.76, 1.56], "Te72": [0.58, 7.29, 3.89], "Te74": [4.79, 7.37, 2.06], "Te75": [3.56, 8.46, 5.12], "Te76": [0.94, 1.11, 6.27], "Te77": [11.65, 5.37, 9.14], "Te79": [3.97, 0.84, 11.55], "Te80": [3.74, 4.11, 1.65], "Te82": [9.14, 0.81, 5.45], "Te83": [10.09, 2.24, 8.8], "Te85": [10.28, 1.59, 0.71], "Te86": [4.75, 3.4, 9.46], "Te87": [4.52, 0.85, 6.81], "Te88": [5.37, 5.37, 5.5], "Te89": [9.79, 9.18, 7.86], "Te90": [7.59, 6.13, 8.42], "Te91": [8.98, 4.3, 5.09], "Te92": [9.66, 8.43, -1.1], "Te93": [6.65, 2.82, 3.21], "Te95": [0.92, -0.18, 11.45], "Te96": [0.54, 4.16, 3.99], "Te97": [7.83, 3.46, 11.37], "Te98": [1.79, 9.11, 1.18], "Te100": [5.99, 7.42, 11.19], "Te101": [2.76, 6.31, 10.66], "Te102": [3.12, 0.57, 3.46], "Cu103": [2.17, 3.4, -2.26]}}, {"charge": "−1", "unpaired_electrons": 0, "carriers": "on or beside the defect", "lowest_of_the_charges_tried_at_fermi_levels": "above 2.55 eV", "formation_energy_in_r2scan_ev": 3.01, "correction_included_in_hse06_ev": -0.15, "bonds_of_the_added_Cu": "O at 1.91, O at 1.93, O at 2.22 Å", "shortest_new_or_shortened_unbridged_contacts_between_the_films_cations": ["Te79–Te86 at 2.99 Å"], "other_minima": [{"uncorrected_energy_over_this_in_hse06_ev": 0.09, "unpaired_electrons": 0}], "unpaired_electrons_tried_in_either_method": [0], "starts": {"HSE06": 2, "r²SCAN": 27}, "largest_force_ev_per_angstrom": 0.023, "relaxed_positions_of_atoms_that_moved_over_0.15_angstrom": {"O1": [9.38, 8.43, 3.54], "O2": [10.84, 4.53, 4.91], "O4": [1.55, 1.26, 4.52], "O5": [10.58, 8.94, 9.78], "O7": [1.78, 8.05, 6.14], "O8": [5.17, 1.86, 8.41], "O9": [10.08, 5.52, 0.25], "O10": [5.18, 6.51, 0.12], "O11": [6.11, 2.82, 11.06], "O12": [9.33, 9.8, 1.08], "O13": [4.15, 10.6, 2.1], "O14": [7.83, 7.36, 0.0], "O15": [1.58, 10.59, 2.53], "O17": [1.44, 3.43, 5.9], "O18": [2.21, 3.83, 2.42], "O19": [9.04, -0.43, 8.86], "O20": [7.35, 4.81, 0.89], "O21": [0.18, 5.78, 2.81], "O22": [0.36, 9.79, 0.1], "O24": [11.0, 3.32, 1.87], "O26": [6.45, 0.56, 0.92], "O28": [8.44, 2.11, 9.63], "O29": [0.35, 4.75, 7.74], "O30": [3.57, 11.16, 4.64], "O31": [8.55, 4.89, 3.31], "O32": [1.99, 1.31, 10.51], "O33": [6.99, 7.86, 8.28], "O34": [2.43, 11.08, -0.58], "O36": [6.04, 5.28, 7.26], "O37": [5.69, 9.04, 0.64], "O38": [9.49, 2.34, 6.99], "O40": [9.07, 9.75, 5.91], "O41": [4.03, 4.1, 5.92], "O42": [6.25, 9.5, 6.31], "O43": [0.46, 4.74, 10.49], "O45": [6.3, 0.97, 3.73], "O46": [2.77, 3.67, 8.51], "O48": [3.59, 2.13, 0.73], "O49": [1.79, 7.28, -0.05], "O50": [6.12, 10.3, 9.15], "O52": [4.12, 6.82, 6.08], "O54": [6.7, 3.48, 4.79], "O55": [9.01, 6.83, 9.74], "O56": [5.04, 8.04, 3.93], "O57": [4.03, 10.58, 7.39], "O58": [4.33, 5.59, 2.74], "O59": [2.47, 7.83, 3.68], "O60": [6.49, 5.68, 9.91], "O61": [3.9, 7.74, 10.42], "O62": [1.56, 6.84, 9.24], "O63": [9.98, 4.21, 8.97], "O64": [6.67, 6.96, 2.46], "O65": [2.87, 1.35, 7.04], "O66": [0.42, 8.25, 2.18], "O67": [1.47, 5.68, 4.8], "O68": [10.98, 0.65, 5.27], "Te69": [2.28, 4.73, 6.98], "Te70": [-0.27, 4.78, 0.59], "Te72": [0.62, 7.29, 3.96], "Te74": [4.82, 7.31, 2.09], "Te75": [3.58, 8.42, 5.18], "Te76": [1.02, 1.11, 6.29], "Te77": [11.58, 5.52, 9.03], "Te79": [3.75, 0.97, 11.23], "Te80": [3.8, 4.04, 1.56], "Te83": [10.08, 2.34, 8.77], "Te85": [10.29, 1.66, 0.71], "Te86": [4.62, 3.28, 9.55], "Te87": [4.62, 0.81, 6.76], "Te88": [5.36, 5.35, 5.53], "Te89": [9.75, 9.19, 7.9], "Te90": [7.57, 6.1, 8.45], "Te91": [8.94, 4.28, 5.0], "Te93": [6.72, 2.66, 3.09], "Te95": [0.79, -0.3, 11.42], "Te96": [0.54, 4.17, 4.01], "Te97": [7.82, 3.54, 11.33], "Te98": [1.77, 9.13, 1.17], "Te100": [5.94, 7.49, 11.25], "Te102": [3.15, 0.55, 3.42], "Cu103": [1.45, 3.44, -2.02]}}]}